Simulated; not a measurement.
{"formula": "Li2BaMg(PO4)2", "space_group": "P-3", "property": "band gap under pressure", "method": {"name": "r²SCAN, from cells of slightly less and more volume with the shape and atoms relaxed, at 0 K", "program": "dft", "known_error": "In our tests of r²SCAN on nine mostly stiff crystals without moments, the gap's dE/d ln V was on average 1.0 eV from the measured one and its dE/dP 7 meV per GPa, though a soft crystal's error per GPa can be many times that."}, "notes": ["The remaining notes are on the crystal's structure and ground state.", "The gap in r²SCAN is typically 20 to 30% too narrow, by our tests."], "structure": {"cell": {"a": 5.04, "c": 7.069}, "sites": [["Li", "2d", "1/3", "2/3", 0.2608], ["Ba", "1a", 0, 0, 0], ["Mg", "1b", 0, 0, 0.5], ["P", "2d", "1/3", "2/3", 0.7495], ["O", "2d", "1/3", "2/3", 0.9671], ["O", "6g", 0.0615, 0.3599, 0.6795]], "relaxed_in": "r²SCAN", "starting_structure": "a calculated one from the Materials Project"}, "values": {"gap_slope_with_pressure_meV_per_GPa": 89.0, "gap_slope_with_log_volume_eV": -8.33, "least_direct_gap_slope_with_log_volume_eV": -8.11, "hydrostatic_bulk_modulus_GPa": 93.6}, "ground_state": {"method": "r²SCAN", "program": "dft", "energy_above_hull_meV_per_atom": 0, "band_gap_eV": 6.81, "magnetic_order": "none"}, "notes_on_the_results": {"notes": ["With 2% less and more volume (steps of 0.02 in ln V), and the shape and atoms relaxed, the pressure changes by +1.96 and −1.78 GPa, which is a bulk modulus of 93.6 GPa. Each 1% of volume changes a by 0.28% and c by 0.44%.", "The r²SCAN gap changes by +167 meV when squeezed and by −166 meV when stretched, so dE/d ln V is −8.33 eV and dE/dP is 89.0 meV per GPa.", "The least direct gap changes by +163 meV when squeezed and by −162 meV when stretched, so its dE/d ln V is −8.11 eV and its dE/dP is 86.7 meV per GPa."]}, "run_times": {"this_property": ["r²SCAN relaxation in a fixed cell, 5 runs (14 atoms, 288 k-points): from 9 s (2 steps) to 19 s (5 steps) on 16 vCPUs (AMD EPYC), summing to 63 s.", "r²SCAN single point with band energies, 3 runs (14 atoms, 72 k-points, bands at 48 k-points): 9 to 12 s each on 4 vCPUs (AMD EPYC), summing to 32 s.", "Together these used 19 vCPU-minutes."]}}